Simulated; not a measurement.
{"formula": "NiCO3", "space_group": "R-3c", "property": "relaxed structure and ground state", "method": {"name": "PBEsol", "program": "dft", "in_general": "The crystal is relaxed with density functional theory in a plane-wave PAW code, using PBEsol, a GGA functional, with spin. DFT starts from a learned potential's guess (PET-MAD or PET-OMat) where that lies near the starting structure, and from the starting structure too where the guess goes far. A few collinear magnetic orders are tried wherever a moment survives, and the relaxation keeps the starting symmetry unless such an order lowers it. All this is at 0 K, for perfectly ordered crystals, without zero-point energy, spin–orbit coupling, a Hubbard U or long-range dispersion forces."}, "values": {"volume_Å3_per_atom": 8.74, "density_g_per_cm3": 4.51, "formation_energy_eV_per_atom": -1.16, "band_gap_eV": 1.47, "least_direct_gap_eV": 1.52, "magnetic_order": "antiferromagnetic", "net_spin_moment_μB_per_formula_unit": 0.0, "largest_atomic_spin_moment_μB": 1.51}, "structure": {"cell": {"a": 4.57, "c": 14.5}, "sites": [["Ni", "6b", 0, 0, 0], ["C", "6a", 0, 0, 0.25], ["O", "18e", 0.2821, 0, 0.25]], "relaxed_in": "PBEsol", "starting_structure": "a measured one from the Crystallography Open Database", "before_relaxation": {"space_group": "R-3c", "cell": {"a": 4.612, "c": 14.735}, "sites": [["Ni", "6b", 0, 0, 0], ["C", "6a", 0, 0, 0.25], ["O", "18e", 0.2799, 0, 0.25]]}}, "measured": ["Measured at an unlisted temperature: a = 4.612 Å and c = 14.735 Å (Pertlik, Acta Crystallographica C, 1986; COD 9007712). The relaxed volume is 3.4% smaller. In the measured cell, the relaxed fractional coordinates put every atom within 0.01 Å of its measured place."], "notes_on_the_results": {"notes": ["Relaxed NiCO₃: space group R-3c, 10 atoms in the primitive cell, 8.74 Å³ per atom, 4.51 g/cm³", "Neighbours: Ni has 6 O at 2.05 Å [NiO₆ octahedron]. C has 3 O at 1.29 Å. O has 1 C at 1.29 Å and 2 Ni at 2.05 Å. The shortest Ni–Ni distance is 3.58 Å.", "Formation energy: −1.160 eV per atom, from ferromagnetic fcc Ni (space group Fm-3m), graphite (space group P6_3/mmc) and O₂ molecules.", "Magnetism: antiferromagnetic, with no net moment. Spins are opposed in all of the Ni–Ni pairs at 3.58 Å and in none at 4.57 Å. The spins form alternating (001) layers, 2.4 Å apart. The moments within atomic spheres, whose radii are about 0.4 of each atom's shortest bond and so grow with it, are Ni ±1.51 μB.", "This is the lowest state found from seven collinear starts. On the structure relaxed from parallel spins, rougher runs with fewer k-points give the states these energies in meV per Ni, by the share of Ni–Ni pairs that are opposed: this order (all at 3.58 Å and none at 4.57 Å), −33; 2/3 at 3.58 Å and 2/3 at 4.57 Å, −18.7; half at 3.58 Å and none at 4.57 Å, −16.7; half at 3.58 Å and 2/3 at 4.57 Å, −11.8; parallel, 0. With each relaxed and with the full k-points, this state lies 33 meV per Ni below parallel spins. The list leaves out further states, from −3.7 up.", "Band gap (PBEsol): 1.47 eV, indirect, from a point near k = (0.21, 0.16, 1.03) to a point near k = (0.07, 0.33, 0.33). The least direct gap is 1.52 eV, at a point near k = (0.27, 0.13, 0.62). Here k is in the reciprocal axes of the conventional cell."]}, "run_times": {"this_calculation": ["PBEsol single point, 12 runs: from 2 s (10 atoms, 196 k-points, light settings) to 38 s (20 atoms, 100 k-points, spin-polarised, light settings) on 4 vCPUs, summing to 98 s.", "PBEsol relaxation, 2 runs (10 atoms, spin-polarised): 10 s (100 k-points, 4 steps) and 16 s (200 k-points, 5 steps) on 4 vCPUs (AMD EPYC).", "PBEsol single point with band energies (10 atoms, 448 k-points, bands at 141 k-points, spin-polarised): 6 s on 16 vCPUs (AMD EPYC).", "PBEsol single point with band energies, 2 runs (10 atoms, 448 k-points, spin-polarised): 14 s (bands at 76 k-points) and 16 s (bands at 97 k-points) on 4 vCPUs (AMD EPYC).", "Together these used 12 vCPU-minutes."]}}